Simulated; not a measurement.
{"formula": "SrRhIrSi2", "space_group": "I-4m2", "property": "plasma frequency and Fermi velocity", "method": {"name": "r²SCAN", "program": "The DFT code and BoltzTraP2 26.3.1", "known_error": "In our tests on 28 metals, its plasma frequencies missed the measured ones by 13% in the median and were mostly too high, most of all in the magnets Fe and FeSn, at 1.7 and 2.6 times the measured."}, "notes": ["BoltzTraP2 interpolated the bands from 210 irreducible k-points. The sums over the Fermi surface are at 300 K, without spin–orbit coupling. The plasma frequency is Drude's, unscreened. All electrons are taken to have one mean free path λ, which isn't calculated. Correlations that make electrons heavier are left out."], "structure": {"cell": {"a": 4.122, "c": 10.535}, "sites": [["Sr", "2a", 0, 0, 0], ["Rh", "2c", 0, 0.5, 0.25], ["Ir", "2d", 0, 0.5, 0.75], ["Si", "4e", 0, 0, 0.3648]], "relaxed_in": "r²SCAN", "starting_structure": "a calculated one from the Open Quantum Materials Database"}, "values": {"plasma_frequency_eV": 4.22, "rms_fermi_velocity_1e5_m_per_s": 7.11, "resistivity_times_mean_free_path_1e-16_ohm_m2": 20.4, "lowest_plasma_frequency_eV": 3.7, "highest_plasma_frequency_eV": 5.1, "resistivity_times_mean_free_path_along_best_axis_1e-16_ohm_m2": 15.7, "resistivity_times_mean_free_path_along_worst_axis_1e-16_ohm_m2": 23.9}, "ground_state": {"method": "r²SCAN", "program": "dft", "energy_above_hull_meV_per_atom": 0, "magnetic_order": "none"}, "notes_on_the_results": {"notes": ["The plasma frequency is 3.70 eV in the ab plane and 5.10 along c, with a root mean square of 4.22. On their own k-mesh, these sums have 0.24 states per eV and atom at the Fermi level.", "The resistivity times λ is 23.9 × 10⁻¹⁶ Ω m² in the ab plane and 15.7 along c, with a harmonic mean of 20.4."]}, "run_times": {"this_property": ["r²SCAN single point with band energies, 3 runs (5 atoms, 512 k-points): from 16 s (bands at 89 k-points) to 25 s (bands at 320 k-points) on 4 vCPUs (AMD EPYC), summing to 62 s.", "BoltzTraP2, band interpolation and Boltzmann transport, 2 runs (5 atoms, 4 bands): 7 s (210 irreducible k-points) and 8 s (89 irreducible k-points) on 4 vCPUs (Intel Xeon).", "Together these used 5.1 vCPU-minutes."]}}